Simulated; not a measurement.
{"formula": "GdOI", "space_group": "P4/nmm", "property": "relaxed structure and formation energy", "method": {"name": "r²SCAN+rVV10", "program": "dft", "known_error": "On layered crystals in our tests, it missed measured formation enthalpies by 0.08 eV per atom and volumes by 1.9% on average. Its competing phases and elements may have used any of our builds. Put on one zero, their energies agreed within 0.13 meV per atom in nine of ten, but about one magnetic run in fifty ended in another state."}, "notes": ["A learned potential took the relaxation's first steps, and DFT finished it. No distortion of lower symmetry was looked for, except any that an order of spins or orbitals brings, so the crystal may be unstable against one.", "The values with spin–orbit coupling rest on a further run, with no atom moved and the spins started along c. All the others leave it out.", "The hull is built from a list of measured and predicted phases of these elements, in the same method. Most of those were relaxed by a learned potential and then loosely by DFT, which in a few left the potential's cell as it was.", "The gap in r²SCAN+rVV10 is typically 20 to 30% too narrow, by our tests.", "With spin–orbit coupling a gap in r²SCAN+rVV10 is usually too narrow, so it needn't be nearer the real one than the gap without.", "r²SCAN+rVV10 can choose the wrong magnetic order, or give one to a crystal that really has none."], "caution": "Some of these results are doubtful; see the notes after them.", "structure": {"origin_choice": 2, "cell": {"a": 3.964, "c": 9.193}, "sites": [["Gd", "2c", 0.25, 0.25, 0.122], ["O", "2a", 0.75, 0.25, 0], ["I", "2c", 0.25, 0.25, 0.6741]], "relaxed_in": "r²SCAN+rVV10", "before_relaxation": {"source": "a calculated one from the Alexandria database", "space_group": "P4/nmm", "origin_choice": 2, "cell": {"a": 3.995, "c": 9.989}, "sites": [["Gd", "2c", 0.25, 0.25, 0.1132], ["O", "2a", 0.75, 0.25, 0], ["I", "2c", 0.25, 0.25, 0.6954]]}}, "values": {"formation_energy_eV_per_atom": -2.996, "energy_above_hull_meV_per_atom": 0, "cohesive_energy_eV_per_atom": 5.86, "band_gap_eV": 3.5, "gap_is_direct": false, "least_direct_gap_eV": 3.55, "density_g_per_cm3": 6.9, "volume_Å3_per_atom": 24.07, "magnetic_order": "antiferromagnetic", "kind_of_order_is_decided_in_this_method": true, "net_moment_μB_per_formula_unit": 0.0, "formation_energy_with_spin_orbit_eV_per_atom": -2.986, "band_gap_with_spin_orbit_eV": 3.16, "dimensions_of_bonding": 2, "is_polar": false, "nearest_neighbours_Å": {"Gd–O": 2.28, "Gd–I": 3.37}, "neighbours": {"Gd": "4 O at 2.28 Å and 4 I at 3.37 Å [GdO₄I₄ square antiprism; 1 more I at 4.12 Å]", "O": "4 Gd at 2.28 Å", "I": "4 Gd at 3.37 Å"}, "shortest_distances_of_other_pairs_Å": {"Gd–Gd": 3.59}, "lowest_mixture_of_other_formulas": [{"formula": "Gd2O3", "space_group": "Ia-3", "share_of_atoms": 0.556, "formation_energy_eV_per_atom": -3.772, "structure_is_from": "the Materials Project"}, {"formula": "GdI3", "space_group": "R-3", "share_of_atoms": 0.444, "formation_energy_eV_per_atom": -1.594, "structure_is_by_analogy": true}], "energy_above_that_mixture_meV_per_atom": -192}, "notes_on_the_results": {"notes": ["Through its 4 O and 4 I, Gd shares faces with 4 Gd, edges with 4 Gd, and corners with 4 Gd.", "The strongest bonds, judged by their lengths, form layers, and the shortest contact between those is I–I at 4.25 Å.", "The formation energy is relative to ferromagnetic hcp Gd, O₂ molecules and solid I₂.", "Learned potentials relaxed some other structures of this formula and put them higher, and DFT didn't calculate them, so one may still be lower.", "The band gap is indirect, from a point near k = (0.29, 0, 0) to Γ. The least direct gap lies at Γ. Here k is in the reciprocal axes of the conventional cell."]}, "run_times": {"relaxation_and_ground_state": ["The learned potential PET-OMat, first guess at the structure, which DFT may not use (6 atoms): 7 s on 4 vCPUs (Intel Xeon).", "r²SCAN+rVV10 single point, 12 runs (spin-polarised): from 5 s (6 atoms, 64 k-points, light settings) to 22 s (24 atoms, 16 k-points, light settings) on 4 vCPUs, summing to 2.6 min.", "r²SCAN+rVV10 single point, 2 runs (12 atoms, 108 k-points, spin-polarised, light settings): 5 to 10 s each on 16 vCPUs (AMD EPYC).", "r²SCAN+rVV10 relaxation, 2 runs (6 atoms, 64 k-points, spin-polarised): 7 s (2 steps) and 46 s (7 steps) on 4 vCPUs.", "r²SCAN+rVV10 relaxation, 2 runs (6 atoms, 256 k-points, spin-polarised): 5 s (2 steps) and 15 s (5 steps) on 16 vCPUs (AMD EPYC).", "r²SCAN+rVV10 single point with band energies (6 atoms, 256 k-points, bands at 63 k-points, spin-polarised): 13 s on 16 vCPUs (AMD EPYC).", "r²SCAN+rVV10 single point with band energies, 2 runs (6 atoms, spin-polarised): 16 s (75 k-points, bands at 12 k-points) and 48 s (256 k-points, bands at 10 k-points) on 4 vCPUs (Intel Xeon).", "r²SCAN+rVV10+SOC single point with band energies (6 atoms, 75 k-points, bands at 12 k-points): 37 s on 4 vCPUs (Intel Xeon).", "r²SCAN+rVV10+SOC single point with band energies (6 atoms, 75 k-points, with a search for the band edges over many further k-points): 9 s on 16 vCPUs (AMD EPYC).", "Together these used 36 vCPU-minutes."]}}